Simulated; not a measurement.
{"formula": "Cu7Ag", "space_group": "Cmmm", "property": "plasma frequency and Fermi velocity", "method": {"name": "r²SCAN", "program": "The DFT code and BoltzTraP2 26.3.1", "known_error": "In our tests on 28 metals, its plasma frequencies missed the measured ones by 13% in the median and were mostly too high, most of all in the magnets Fe and FeSn, at 1.7 and 2.6 times the measured."}, "notes": ["BoltzTraP2 interpolated the bands from 6444 irreducible k-points. The sums over the Fermi surface are at 300 K, without spin–orbit coupling. The plasma frequency is Drude's, unscreened. All electrons are taken to have one mean free path λ, which isn't calculated. Correlations that make electrons heavier are left out."], "values": {"plasma_frequency_eV": 8.6, "rms_fermi_velocity_1e5_m_per_s": 11.0, "resistivity_times_mean_free_path_1e-16_ohm_m2": 7.5, "lowest_plasma_frequency_eV": 8.54, "highest_plasma_frequency_eV": 8.72, "resistivity_times_mean_free_path_along_best_axis_1e-16_ohm_m2": 7.35, "resistivity_times_mean_free_path_along_worst_axis_1e-16_ohm_m2": 7.61}, "structure": {"cell": {"a": 5.189, "b": 10.359, "c": 3.631}, "sites": [["Cu", "2a", 0, 0, 0], ["Cu", "4i", 0, 0.2456, 0], ["Cu", "8q", 0.2419, 0.1298, 0.5], ["Ag", "2b", 0.5, 0, 0]], "relaxed_in": "r²SCAN", "starting_structure": "a calculated one from the Open Quantum Materials Database"}, "ground_state": {"method": "r²SCAN", "program": "dft", "energy_above_hull_meV_per_atom": 57, "magnetic_order": "none"}, "notes_on_the_results": {"notes": ["The plasma frequency is 8.72 eV along c, 8.54 along b and 8.54 along a, with a root mean square of 8.60.", "The resistivity times λ is 7.35 × 10⁻¹⁶ Ω m² along c, 7.56 along b and 7.61 along a, with a harmonic mean of 7.50.", "The remaining notes are on the crystal's structure and ground state.", "Another structure of this formula, one from OQMD in space group Pmmm, lies 6 meV per atom below the crystal."]}, "run_times": {"this_property": ["r²SCAN single point with band energies (8 atoms, 480 k-points, bands at 150 k-points): 14 s on 4 vCPUs (AMD EPYC).", "r²SCAN single point with band energies, 16 runs (8 atoms, 480 k-points): from 8 s (bands at 348 k-points) to 24 s (bands at 762 k-points) on 16 vCPUs, summing to 3.8 min.", "BoltzTraP2, band interpolation and Boltzmann transport, 4 runs (8 atoms, 6 bands): from 11 s (150 irreducible k-points) to 63 s (2,288 irreducible k-points) on 4 vCPUs (AMD EPYC), summing to 1.7 min.", "BoltzTraP2, band interpolation and Boltzmann transport (8 atoms, 6 bands, 6,444 irreducible k-points): 2.6 min on 32 vCPUs (AMD EPYC).", "Together these used 2.5 vCPU-hours."]}}